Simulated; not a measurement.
{"formula": "Sr2GaNbO6", "space_group": "Fm-3m", "property": "orbital make-up of the electronic states", "method": {"name": "r²SCAN, with Löwdin's projections of the states", "program": "our DFT code", "known_error": "In our tests on 61 crystals, our DFT code and VASP agreed within 0.05 eV on a centre and 1 point on a share nine times in ten, but another choice of orbitals often changes a share by 10 to 60% of itself, and typically moves a centre by 0.1 eV, or by 0.3 for an early metal's d and 0.7 for a metal's p."}, "notes": ["Our DFT code projects the states on free atoms' orbitals, made orthogonal by Löwdin's method, and our own script averages over energy, so counts and shares are approximate.", "A shell's centre is the mean energy of the middle 80% of its filled states, over all its element's atoms, and its marks are the means around their 10% and 90% points. Its count includes its share of the bonds, so a formally empty shell has one too.", "What a shell has below the lowest energy that is counted, as in the 2s bands of N, O and F, is left out, so its count can be short.", "Energies are from the valence-band top, and states are counted down to −12 eV, or −17 for Ga 4s. A shell may have gaps between its marks, so its centre is a mean and needn't be a level. Weight in a distant band can pull a mark far out, and the centre too.", "The shares of the highest filled and the lowest empty state are means over any states that are degenerate with them. Those within 0.3 eV can differ, since a flatter band nearby can outweigh that state.", "The rest of the states lies in shells that aren't named, such as most elements' outer s, or in no orbital, as between the atoms. Most metals' empty p shells aren't projected on, so their neighbours' counts and shares take in part of that weight.", "The empty d shell of Sr is projected on for the shares, and not for the counts.", "The d shell of Sr is wide enough to take in part of the neighbours' states, so its weight in the filled states can be too high.", "The remaining notes are on the crystal's structure and ground state.", "In a wide-gap oxide of Ti, V, Nb, Ta, Mo or W, the gap in r²SCAN is typically 0 to 15% below the measured edge of absorption, by our tests."], "structure": {"cell": {"a": 7.893}, "sites": [["Sr", "8c", 0.25, 0.25, 0.25], ["Ga", "4a", 0, 0, 0], ["Nb", "4b", 0.5, 0.5, 0.5], ["O", "24e", 0.2497, 0, 0]], "relaxed_in": "r²SCAN", "starting_structure": "a calculated one from the Materials Project"}, "values": {"filled_shells": {"Ga 4s": {"electrons_per_atom": 0.5, "centre_eV": -6.21, "lower_mark_eV": -6.6, "upper_mark_eV": -4.8}, "Ga 4p": {"electrons_per_atom": 0.7, "centre_eV": -3.99, "lower_mark_eV": -4.8, "upper_mark_eV": -1.9}, "Nb 4d": {"electrons_per_atom": 2.6, "centre_eV": -3.71, "lower_mark_eV": -5.1, "upper_mark_eV": -2.4}, "O 2p": {"electrons_per_atom": 5.1, "centre_eV": -2.12, "lower_mark_eV": -4.6, "upper_mark_eV": -0.6}}, "shares_within_0.3_eV_of_the_valence_band_top_percent": {"O 2p": 98, "Sr 4d": 2, "the rest": 1}, "shares_within_0.3_eV_of_the_conduction_band_bottom_percent": {"Nb 4d": 68, "O 2p": 20, "Sr 4d": 7, "Ga 4p": 1, "the rest": 5}, "shares_of_the_highest_filled_state_percent": {"O 2p": 99, "the rest": 1}, "shares_of_the_lowest_empty_state_percent": {"Nb 4d": 62, "O 2p": 23, "Sr 4d": 8, "the rest": 7}}, "ground_state": {"method": "r²SCAN", "program": "our DFT code", "energy_above_hull_meV_per_atom": 0, "magnetic_order": "none"}, "run_times": {"this_property": ["Our DFT code, r²SCAN single point with density of states, 2 runs (10 atoms, 6×6×6 k-mesh, 12×12×12 k-mesh for the density of states): 14 to 15 s each on 4 vCPUs (AMD EPYC).", "Of these, the runs added for the analysis of the shells (methods run: r²SCAN) used 56 vCPU-seconds.", "Of these, the runs added for the analysis of the band edges (methods run: r²SCAN) used 60 vCPU-seconds.", "A calculation may also rest on runs that weren't added for it."]}}